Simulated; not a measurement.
{"material": "amorphous SiO₂/largely crystalline HfO₂ with an oxide layer of 50% Sc and 50% Zr", "family": "dipole layers between amorphous silica and largely crystalline hafnia", "design": {"dopant": "Sc", "codopant": "Zr", "share": 50}, "added_cations_1e14_per_cm2": {"Sc": 3.63, "Zr": 3.63}, "method": "Learned potentials made this structure. NEP89 quenched the two films, and PET-MAD relaxed them, and then, with every mass set to 25 u, melted the middle of the stack at 5000 K, held it at 3200 K for 4.5 ps, cooled it to 1400 K in 9 ps and then to 100 K, and relaxed it. r²SCAN at 500 eV (PAW, Γ point, dipole correction) then relaxed it for up to 12 steps, towards 0.12 eV/Å. Atoms tagged 0 stayed where the potentials put them, and those tagged 2 moved as one body. The undoped stacks' and crystalline oxides' values were calculated beforehand in the DFT code, with the same PAW files. A threshold shift is the vacuum step of a blank, which is the same stack with a layer of HfO₂, less this stack's.", "check_against_measurements": "This method missed its check: for six elements, differences between mean shifts were 0.32 V off, where 0.25 was allowed and predicting no change gives 0.44. That supports a large change's direction, and not its size. The other quantities are unchecked. Measured with Sc alone, in other stacks: −0.05 V for a whole film of its oxide, with fixed charge taken out (Adachi et al., ECS Transactions 11(4), 157, 2007). No measured shift was compared for Zr.", "limits": "There is no silicon channel, gate metal or fixed charge, and the layer was put at the interface by hand. The potentials have no explicit long-range electrostatics. PET-MAD's energies favour large dipoles more than r²SCAN's do, so it probably exaggerates differences between layers. The slab's free faces can set its gap. The melt's height is fixed by an assumed volume for each oxide, which the added thickness mostly repeats.", "note": "This is one small glass. Its step scatters from glass to glass by 0.6 to 1.2 V, depending on the layer, so only the mean of many is a prediction. A state's shares are as the DFT code divides it among the atoms, and another division would give other shares.", "zero_of_the_shifts": "The blank only adds HfO₂ to HfO₂, which should shift nothing, yet its vacuum step lies 0.26 ± 0.05 V from that of the stack with no layer, for an unknown cause. So the zero of these shifts is unsure by about that much, and those from the blank were mostly more negative than the measured ones. This layer's mean shift is negative from the blank and positive from the stack with no layer, so the calculation doesn't show which way it moves a threshold.", "threshold_shift_of_all_cells_V": {"mean": -0.01, "standard_error": 0.059, "cells": 127, "mean_from_the_stack_with_no_layer": 0.251}, "r2SCAN": {"vacuum_step_hafnia_less_silica_eV": -1.848, "slab_gap_eV": 4.441, "highest_filled_state_shares": {"O": 0.95, "Si": 0.0, "Hf": 0.05, "Sc": 0.0, "Zr": 0.0}, "lowest_empty_state_shares": {"O": 0.27, "Si": 0.0, "Hf": 0.18, "Sc": 0.54, "Zr": 0.01}, "threshold_shift_V": 0.323, "largest_force_left_eV_per_angstrom": 0.077, "dopants": {"Sc": {"effective_coordination_number": 5.21, "oxygen_bond_angstrom": 2.098, "share_of_its_oxygens_on_Si": 0.24, "share_of_its_oxygens_on_Hf": 0.71}, "Zr": {"effective_coordination_number": 5.22, "oxygen_bond_angstrom": 2.094, "share_of_its_oxygens_on_Si": 0.3, "share_of_its_oxygens_on_Hf": 0.65}}, "Si_O_Si_bridges": 42, "oxygens_on_one_Si": 12, "O_O_bonds": 0}, "structure_from_the_learned_potentials": {"cell_angstrom": [10.5, 10.5, 29.0], "elements": "O Si Si O O O Si O O O O Si O Si Si O Si Si O O O Si Si O O O O O O O O O Si O O O Si Si O O O Si O O O O Si O Si O Si O O O O Si O O Si Si O O Si Si O O Si O Si O O O Hf O O Hf O O Hf O O O Hf Hf Hf O O Hf O O Hf O O Hf O O O Hf O O O O O O Hf Hf O O O O O O O O O O O Hf Hf O O O O O O Hf Hf O O Hf O O Hf Hf Hf O O O O Hf O Hf Hf Hf O O O Sc Zr O O O Sc Sc O O O O O O Zr O O Zr Sc Zr", "tags": "1101111001111010111110111011011110010100000000110000011001111100100100001221221122211221221112221111111221112112122212211121221222112222211112211111111111111111111111", "positions_angstrom": [[1.55, 2.791, 9.807], [1.656, 8.099, 9.413], [0.545, 3.571, 8.821], [9.486, 6.386, 14.4], [10.07, 4.309, 9.992], [7.79, 2.057, 11.946], [5.281, 4.435, 13.158], [4.433, 6.752, 5.234], [5.133, 9.379, 5.73], [9.502, 0.584, 10.491], [4.844, 5.481, 9.476], [8.678, 5.07, 10.434], [10.279, 2.113, 12.584], [8.955, 9.348, 6.871], [7.165, 9.176, 15.249], [5.259, 4.156, 5.29], [9.862, 9.965, 14.19], [9.127, 1.164, 11.929], [0.681, 9.127, 13.956], [5.605, 3.655, 11.791], [8.358, 5.462, 11.977], [8.358, 6.497, 8.124], [3.511, 9.735, 11.388], [5.043, 6.027, 12.952], [9.367, 3.286, 14.911], [4.256, 7.725, 7.672], [8.813, 6.515, 9.659], [8.802, 9.179, 15.14], [6.817, 6.023, 8.048], [3.18, 3.469, 16.752], [2.647, 0.663, 11.378], [6.775, 0.261, 15.046], [5.014, 0.691, 9.356], [9.848, 2.943, 7.847], [9.446, 10.3, 8.085], [2.472, 6.462, 14.083], [4.066, 5.213, 5.668], [2.252, 1.344, 9.929], [5.896, 3.523, 7.701], [5.955, 1.586, 5.775], [10.474, 4.151, 5.558], [6.244, 3.152, 6.155], [1.408, 8.662, 7.908], [2.59, 8.597, 5.667], [10.284, 9.016, 5.945], [8.441, 7.936, 7.445], [6.201, 2.141, 11.621], [1.22, 0.382, 9.171], [6.064, 0.06, 6.389], [7.864, 3.404, 5.968], [1.165, 8.214, 6.375], [2.559, 4.74, 5.221], [1.379, 4.453, 7.724], [6.043, 1.705, 10.075], [3.62, 1.467, 9.1], [1.242, 4.994, 6.172], [0.971, 6.608, 6.204], [2.404, 6.637, 9.17], [0.047, 2.445, 14.15], [10.306, 10.156, 9.44], [4.821, 9.992, 10.439], [7.346, 4.299, 9.8], [9.262, 3.897, 6.632], [3.867, 6.323, 8.461], [2.656, 8.697, 10.503], [5.434, 0.229, 7.888], [4.122, 8.143, 6.074], [0.172, 8.635, 9.982], [6.134, 4.733, 8.762], [9.126, 5.378, 7.274], [7.634, 10.082, 6.232], [3.843, 5.244, 7.267], [5.117, 1.518, 14.677], [5.556, 7.681, 21.963], [5.554, 10.404, 21.769], [9.196, 4.953, 19.632], [9.055, 7.68, 21.961], [7.307, 5.194, 23.724], [0.433, 7.685, 18.346], [7.325, 1.11, 20.13], [9.058, 10.404, 21.77], [0.305, 2.754, 23.774], [9.055, 3.901, 23.351], [9.101, 10.316, 19.494], [5.629, 10.246, 19.688], [3.804, 5.195, 23.724], [9.053, 2.43, 21.961], [2.542, 4.549, 15.244], [3.804, 8.003, 23.776], [7.305, 2.753, 23.779], [7.147, 2.406, 18.53], [3.742, 8.352, 15.986], [8.275, 3.634, 17.3], [9.057, 9.15, 23.353], [0.306, 8.002, 23.776], [0.306, 10.445, 23.726], [7.4, 9.154, 19.801], [3.739, 2.248, 18.169], [6.726, 8.669, 16.7], [0.854, 5.386, 15.929], [7.278, 6.366, 20.058], [4.258, 3.571, 14.105], [2.518, 8.871, 18.408], [0.304, 5.195, 23.724], [2.056, 3.9, 23.35], [1.996, 4.967, 19.669], [0.306, 6.363, 20.136], [0.908, 8.346, 16.493], [7.305, 10.443, 23.726], [5.776, 6.182, 17.938], [3.918, 6.191, 20.043], [9.057, 5.154, 21.766], [3.402, 3.539, 19.625], [2.056, 10.403, 21.769], [5.556, 5.155, 21.768], [5.556, 2.43, 21.964], [5.532, 3.691, 18.144], [5.556, 3.901, 23.351], [7.305, 6.566, 22.25], [9.151, 8.764, 18.097], [7.442, 3.836, 19.9], [8.519, 1.018, 17.793], [2.056, 2.429, 21.961], [7.504, 5.91, 15.882], [3.806, 2.754, 23.777], [3.805, 1.314, 22.252], [5.993, 4.701, 16.287], [7.306, 8.002, 23.778], [2.054, 5.154, 21.768], [2.056, 9.15, 23.352], [2.199, 0.922, 17.907], [3.781, 0.769, 20.098], [0.304, 6.565, 22.25], [5.556, 9.151, 23.353], [0.304, 1.314, 22.251], [2.055, 7.681, 21.96], [3.805, 10.444, 23.727], [0.235, 1.066, 20.1], [4.353, 5.794, 15.814], [1.881, 10.438, 19.669], [5.151, 8.539, 18.825], [7.304, 1.315, 22.252], [3.805, 6.566, 22.25], [5.643, 5.083, 19.687], [3.673, 0.651, 15.567], [3.837, 9.034, 12.814], [5.403, 1.268, 12.726], [9.37, 5.042, 16.162], [7.386, 7.734, 18.333], [9.265, 6.222, 18.02], [10.171, 0.956, 14.935], [2.134, 6.28, 18.137], [0.747, 7.264, 14.811], [8.283, 1.821, 15.929], [8.986, 10.36, 12.883], [0.32, 3.925, 19.298], [6.548, 8.061, 14.166], [5.504, 1.116, 18.203], [6.617, 4.499, 14.117], [6.33, 2.611, 15.921], [3.913, 7.31, 17.766], [0.343, 9.098, 19.786], [1.478, 3.076, 14.365], [7.672, 6.25, 13.723], [2.413, 9.856, 16.483], [4.183, 7.516, 14.098]]}, "structure_after_r2SCAN": {"cell_angstrom": [10.5, 10.5, 29.0], "elements": "O Si Si O O O Si O O O O Si O Si Si O Si Si O O O Si Si O O O O O O O O O Si O O O Si Si O O O Si O O O O Si O Si O Si O O O O Si O O Si Si O O Si Si O O Si O Si O O O Hf O O Hf O O Hf O O O Hf Hf Hf O O Hf O O Hf O O Hf O O O Hf O O O O O O Hf Hf O O O O O O O O O O O Hf Hf O O O O O O Hf Hf O O Hf O O Hf Hf Hf O O O O Hf O Hf Hf Hf O O O Sc Zr O O O Sc Sc O O O O O O Zr O O Zr Sc Zr", "tags": "1101111001111010111110111011011110010100000000110000011001111100100100001221221122211221221112221111111221112112122212211121221222112222211112211111111111111111111111", "positions_angstrom": [[1.557, 2.771, 9.787], [1.686, 8.107, 9.415], [0.545, 3.571, 8.821], [9.779, 6.329, 14.295], [10.108, 4.311, 9.985], [8.025, 2.109, 11.912], [5.583, 4.422, 13.102], [4.433, 6.752, 5.234], [5.133, 9.379, 5.73], [9.703, 0.725, 10.393], [4.847, 5.48, 9.478], [8.716, 5.062, 10.395], [10.557, 2.16, 12.499], [8.955, 9.348, 6.871], [7.484, 9.18, 15.144], [5.259, 4.156, 5.29], [10.171, 9.936, 14.032], [9.378, 1.24, 11.858], [0.943, 9.044, 13.737], [5.814, 3.611, 11.74], [8.465, 5.426, 11.944], [8.358, 6.497, 8.124], [3.565, 9.721, 11.366], [5.358, 6.015, 12.9], [9.724, 3.239, 14.84], [4.256, 7.725, 7.672], [8.84, 6.519, 9.648], [9.116, 9.136, 14.982], [6.817, 6.023, 8.048], [3.558, 3.454, 16.663], [2.675, 0.632, 11.358], [7.126, 0.267, 14.955], [5.106, 0.711, 9.37], [9.848, 2.943, 7.847], [9.446, 10.3, 8.085], [2.795, 6.416, 14.002], [4.066, 5.213, 5.668], [2.326, 1.36, 9.911], [5.896, 3.523, 7.701], [5.955, 1.586, 5.775], [10.474, 4.151, 5.558], [6.244, 3.152, 6.155], [1.408, 8.662, 7.908], [2.59, 8.597, 5.667], [10.284, 9.016, 5.945], [8.441, 7.936, 7.445], [6.436, 2.11, 11.576], [1.371, 0.371, 9.07], [6.064, 0.06, 6.389], [7.864, 3.404, 5.968], [1.165, 8.214, 6.375], [2.559, 4.74, 5.221], [1.379, 4.453, 7.724], [6.253, 1.618, 10.053], [3.751, 1.582, 9.202], [1.242, 4.994, 6.172], [0.971, 6.608, 6.204], [2.402, 6.631, 9.164], [0.397, 2.411, 14.061], [10.42, 10.201, 9.368], [4.863, 9.993, 10.414], [7.383, 4.303, 9.764], [9.262, 3.897, 6.632], [3.867, 6.323, 8.461], [2.714, 8.656, 10.513], [5.434, 0.229, 7.888], [4.122, 8.143, 6.074], [0.23, 8.696, 9.994], [6.134, 4.733, 8.762], [9.126, 5.378, 7.274], [7.634, 10.082, 6.232], [3.843, 5.244, 7.267], [5.458, 1.524, 14.637], [5.944, 7.66, 21.845], [5.942, 10.383, 21.652], [9.571, 4.938, 19.511], [9.443, 7.659, 21.844], [7.695, 5.173, 23.606], [0.79, 7.66, 18.202], [7.702, 1.098, 20.017], [9.446, 10.383, 21.652], [0.693, 2.733, 23.656], [9.443, 3.88, 23.233], [9.477, 10.295, 19.37], [6.009, 10.226, 19.572], [4.192, 5.174, 23.607], [9.441, 2.409, 21.844], [2.861, 4.54, 15.175], [4.192, 7.982, 23.658], [7.693, 2.732, 23.662], [7.51, 2.394, 18.421], [4.08, 8.343, 15.886], [8.671, 3.605, 17.228], [9.445, 9.13, 23.235], [0.694, 7.982, 23.658], [0.694, 10.424, 23.609], [7.778, 9.143, 19.68], [4.103, 2.214, 18.071], [7.077, 8.668, 16.6], [1.17, 5.37, 15.833], [7.666, 6.364, 19.95], [4.591, 3.562, 14.09], [2.879, 8.833, 18.292], [0.692, 5.174, 23.607], [2.444, 3.88, 23.233], [2.367, 4.953, 19.551], [0.684, 6.354, 20.011], [1.252, 8.338, 16.346], [7.693, 10.422, 23.609], [6.154, 6.163, 17.837], [4.293, 6.172, 19.923], [9.445, 5.133, 21.649], [3.731, 3.499, 19.516], [2.444, 10.382, 21.652], [5.944, 5.134, 21.65], [5.944, 2.409, 21.846], [5.879, 3.674, 18.075], [5.944, 3.88, 23.233], [7.693, 6.545, 22.133], [9.516, 8.744, 17.971], [7.815, 3.83, 19.794], [8.885, 0.987, 17.687], [2.444, 2.408, 21.844], [7.812, 5.885, 15.804], [4.193, 2.733, 23.659], [4.193, 1.293, 22.135], [6.293, 4.678, 16.206], [7.694, 7.982, 23.66], [2.442, 5.134, 21.65], [2.444, 9.13, 23.234], [2.554, 0.894, 17.808], [4.162, 0.744, 19.983], [0.692, 6.544, 22.132], [5.944, 9.13, 23.235], [0.692, 1.294, 22.134], [2.443, 7.66, 21.842], [4.193, 10.424, 23.61], [0.619, 1.036, 19.986], [4.67, 5.797, 15.754], [2.254, 10.406, 19.557], [5.52, 8.524, 18.72], [7.692, 1.294, 22.135], [4.193, 6.545, 22.132], [6.036, 5.084, 19.58], [4.05, 0.638, 15.535], [3.977, 9.033, 12.78], [5.667, 1.229, 12.692], [9.7, 5.014, 16.052], [7.753, 7.72, 18.218], [9.633, 6.202, 17.894], [10.55, 0.898, 14.804], [2.51, 6.245, 18.0], [1.039, 7.227, 14.659], [8.646, 1.799, 15.839], [9.266, 10.406, 12.773], [0.69, 3.914, 19.197], [6.812, 8.084, 14.084], [5.879, 1.093, 18.094], [6.92, 4.465, 14.056], [6.706, 2.593, 15.887], [4.276, 7.288, 17.66], [0.713, 9.073, 19.644], [1.83, 3.038, 14.292], [7.926, 6.256, 13.681], [2.759, 9.834, 16.394], [4.474, 7.511, 14.007]]}, "run_times": ["melt and quench of 2 cells with the learned potential PET-MAD, 64 runs (166 atoms): 2,042 to 5,586 s each on 4 vCPUs (AMD EPYC, Intel Xeon).", "r²SCAN relaxation, 128 runs (166 atoms): 121 to 901 s each on 16 vCPUs (AMD EPYC, Intel Xeon).", "HSE06 single point, 4 runs (166 atoms): 577 to 1,641 s each on 16 vCPUs (AMD EPYC, Intel Xeon)."]}